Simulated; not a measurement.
{"material": "amorphous Ti₀.₉Ta₀.₁O₁.₇₆N₀.₂ on 4H-SiC", "family": "amorphous insulators on GaN and silicon carbide", "design": {"channel": "4H-SiC", "host": "Ti", "guest": "Ta", "share": 0.1, "nitrogen": 0.1}, "what": "one periodic stack of amorphous Ti₀.₉Ta₀.₁O₁.₇₆N₀.₂ and 4H-SiC(0001), with two interfaces", "formula": "Ta3Ti30C120H24N7O69Si120", "method": "Quenched from the melt with the learned potential PET-MAD, and partly relaxed in r²SCAN with the channel's inner planes held. The barriers use this stack's line-up, HSE06 edges for the channel, and dielectric-dependent PBE0 edges for the vibrating glass. The channel is two mirrored halves, whose backs are capped with hydrogen and face each other across a gap.", "check_against_measurements": {"summary": "Barriers for holes were compared with 18 photoemission values from three groups, mostly of simple oxides on GaN. A change of insulator within one group's values was 0.63 eV off, against 1.03 eV for predicting no change, but among the metal oxides alone it was hardly better than predicting no change. Barriers for electrons failed the same check (1.6 eV off, no better than no change), and oxynitrides, the interface's own dipole and the other properties are unchecked.", "properties": {"barrier for holes": {"bar": "missed, with an error in a change of 0.63 eV, where 0.5 was allowed and predicting no change gives 1.03", "least_change_taken_as_resolved": "0.65 eV"}}, "failed": {"barrier for electrons": "an error in a change of 1.63 eV, against a bar of 0.50 and 1.60 for predicting no change"}}, "known_limit": "Against 12 measured cases on GaN and SiC, ten of this method's conduction edges were within about 0.8 eV, as often high as low. MgO's was about 3 eV too low, and that of an oxide of Al and Ti 1.5 eV too high. So a change in the barrier for electrons between insulators was no better than predicting none.", "caveats": ["By our own rule, a cell is partly crystallised if its cations' strongest Bragg peak is over half a perfect crystal's. Glassy ones have 0.15 to 0.4 of it, and some lie between.", "The hybrid's gaps of these glasses can miss those of real films by about 2 eV either way. Silica's is 9.9 eV against a measured 8.9 (Afanas'ev and Stesmans, 2000), and MgO's barriers on GaN are 2.3 eV for holes and 0.1 for electrons, against a measured 1.2 and 2.8 (Supardan and colleagues, 2019)."], "quench_ps": 14.1, "partly_crystallised": false, "strongest_bragg_peak_of_the_cations": 0.276, "barriers_ev": {"electrons": -0.32, "holes": 1.201}, "r2scan_gap_at_one_k_point_ev": 1.719, "largest_force_left_ev_angstrom": 0.062, "structure_from_learned_potential": {"lattice_angstrom": [[9.228, 5.328, 0.0], [-9.228, 5.328, 0.0], [0.0, 0.0, 43.856]], "sites_fractional": [["Si", 0.993, 0.5013, 0.6254], ["Si", 0.1584, 0.8324, 0.6249], ["Si", 0.9965, 0.0006, 0.6259], ["Si", 0.1648, 0.336, 0.6257], ["Si", 0.3306, 0.6726, 0.625], ["Si", 0.328, 0.1691, 0.6236], ["Si", 0.4959, 0.4988, 0.6237], ["Si", 0.6616, 0.8341, 0.6231], ["Si", 0.4963, 0.9993, 0.625], ["Si", 0.6572, 0.3261, 0.6255], ["Si", 0.8288, 0.6691, 0.6254], ["Si", 0.8352, 0.1701, 0.6244], ["C", 0.1612, 0.6675, 0.6108], ["C", 0.3284, 0.0004, 0.611], ["C", 0.1613, 0.1675, 0.6108], ["C", 0.3303, 0.5027, 0.6113], ["C", 0.4969, 0.8354, 0.6096], ["C", 0.4954, 0.3329, 0.6097], ["C", 0.6628, 0.6663, 0.6101], ["C", 0.8317, 0.0007, 0.6108], ["C", 0.6652, 0.1648, 0.6106], ["C", 0.8251, 0.4989, 0.6117], ["C", 0.995, 0.8343, 0.6105], ["C", 0.0003, 0.3381, 0.6106], ["Si", 0.1656, 0.6667, 0.5677], ["Si", 0.3323, 0.9999, 0.5676], ["Si", 0.1654, 0.1666, 0.5675], ["Si", 0.3325, 0.5004, 0.5678], ["Si", 0.4995, 0.8339, 0.5671], ["Si", 0.4994, 0.3333, 0.5671], ["Si", 0.6662, 0.6663, 0.5672], ["Si", 0.8334, 0.0002, 0.5676], ["Si", 0.6665, 0.1661, 0.5677], ["Si", 0.8316, 0.4997, 0.568], ["Si", 0.9991, 0.8335, 0.5675], ["Si", 0.0005, 0.3346, 0.5677], ["C", 0.1667, 0.5, 0.5532], ["C", 0.3333, 0.8333, 0.5532], ["C", 0.1667, 1.0, 0.5532], ["C", 0.3333, 0.3333, 0.5532], ["C", 0.5, 0.6667, 0.5532], ["C", 0.5, 0.1667, 0.5532], ["C", 0.6667, 0.5, 0.5532], ["C", 0.8333, 0.8333, 0.5532], ["C", 0.6667, 1.0, 0.5532], ["C", 0.8333, 0.3333, 0.5532], ["C", 0.0, 0.6667, 0.5532], ["C", 0.0, 0.1667, 0.5532], ["Si", 0.1667, 0.5, 0.51], ["Si", 0.3333, 0.8333, 0.51], ["Si", 0.1667, 1.0, 0.51], ["Si", 0.3333, 0.3333, 0.51], ["Si", 0.5, 0.6667, 0.51], ["Si", 0.5, 0.1667, 0.51], ["Si", 0.6667, 0.5, 0.51], ["Si", 0.8333, 0.8333, 0.51], ["Si", 0.6667, 1.0, 0.51], ["Si", 0.8333, 0.3333, 0.51], ["Si", 0.0, 0.6667, 0.51], ["Si", 0.0, 0.1667, 0.51], ["C", 0.1667, 0.6667, 0.4957], ["C", 0.3333, 0.0, 0.4957], ["C", 0.1667, 0.1667, 0.4957], ["C", 0.3333, 0.5, 0.4957], ["C", 0.5, 0.8333, 0.4957], ["C", 0.5, 0.3333, 0.4957], ["C", 0.6667, 0.6667, 0.4957], ["C", 0.8333, 0.0, 0.4957], ["C", 0.6667, 0.1667, 0.4957], ["C", 0.8333, 0.5, 0.4957], ["C", 0.0, 0.8333, 0.4957], ["C", 0.0, 0.3333, 0.4957], ["Si", 0.1667, 0.6667, 0.4526], ["Si", 0.3333, 0.0, 0.4526], ["Si", 0.1667, 0.1667, 0.4526], ["Si", 0.3333, 0.5, 0.4526], ["Si", 0.5, 0.8333, 0.4526], ["Si", 0.5, 0.3333, 0.4526], ["Si", 0.6667, 0.6667, 0.4526], ["Si", 0.8333, 0.0, 0.4526], ["Si", 0.6667, 0.1667, 0.4526], ["Si", 0.8333, 0.5, 0.4526], ["Si", 0.0, 0.8333, 0.4526], ["Si", 0.0, 0.3333, 0.4526], ["C", 1.0, 0.5, 0.4384], ["C", 0.1667, 0.8333, 0.4384], ["C", 0.0, 0.0, 0.4384], ["C", 0.1667, 0.3333, 0.4384], ["C", 0.3333, 0.6667, 0.4384], ["C", 0.3333, 0.1667, 0.4384], ["C", 0.5, 0.5, 0.4384], ["C", 0.6667, 0.8333, 0.4384], ["C", 0.5, 1.0, 0.4384], ["C", 0.6667, 0.3333, 0.4384], ["C", 0.8333, 0.6667, 0.4384], ["C", 0.8333, 0.1667, 0.4384], ["Si", 1.0, 0.5, 0.3952], ["Si", 0.1667, 0.8333, 0.3952], ["Si", 0.0, 0.0, 0.3952], ["Si", 0.1667, 0.3333, 0.3952], ["Si", 0.3333, 0.6667, 0.3952], ["Si", 0.3333, 0.1667, 0.3952], ["Si", 0.5, 0.5, 0.3952], ["Si", 0.6667, 0.8333, 0.3952], ["Si", 0.5, 1.0, 0.3952], ["Si", 0.6667, 0.3333, 0.3952], ["Si", 0.8333, 0.6667, 0.3952], ["Si", 0.8333, 0.1667, 0.3952], ["C", 0.1667, 0.6667, 0.3808], ["C", 0.3333, 0.0, 0.3808], ["C", 0.1667, 0.1667, 0.3808], ["C", 0.3333, 0.5, 0.3808], ["C", 0.5, 0.8333, 0.3808], ["C", 0.5, 0.3333, 0.3808], ["C", 0.6667, 0.6667, 0.3808], ["C", 0.8333, 0.0, 0.3808], ["C", 0.6667, 0.1667, 0.3808], ["C", 0.8333, 0.5, 0.3808], ["C", 0.0, 0.8333, 0.3808], ["C", 0.0, 0.3333, 0.3808], ["H", 0.1667, 0.6667, 0.3564], ["H", 0.3333, 0.0, 0.3564], ["H", 0.1667, 0.1667, 0.3564], ["H", 0.3333, 0.5, 0.3564], ["H", 0.5, 0.8333, 0.3564], ["H", 0.5, 0.3333, 0.3564], ["H", 0.6667, 0.6667, 0.3564], ["H", 0.8333, 0.0, 0.3564], ["H", 0.6667, 0.1667, 0.3564], ["H", 0.8333, 0.5, 0.3564], ["H", 0.0, 0.8333, 0.3564], ["H", 0.0, 0.3333, 0.3564], ["Si", 0.0007, 0.5043, 0.999], ["Si", 0.1682, 0.8373, 0.9996], ["Si", 0.0045, 0.0047, 0.0003], ["Si", 0.1709, 0.3387, 0.9979], ["Si", 0.3403, 0.6759, 0.9992], ["Si", 0.3342, 0.1737, 0.0009], ["Si", 0.4962, 0.5053, 0.997], ["Si", 0.6682, 0.842, 0.999], ["Si", 0.5052, 0.0086, 0.0004], ["Si", 0.6684, 0.339, 0.0008], ["Si", 0.8346, 0.6715, 0.0004], ["Si", 0.8365, 0.1715, 0.0003], ["C", 0.169, 0.6706, 0.0128], ["C", 0.3351, 0.0049, 0.0138], ["C", 0.1683, 0.1731, 0.0147], ["C", 0.3339, 0.5051, 0.0136], ["C", 0.5037, 0.8412, 0.0148], ["C", 0.5011, 0.3405, 0.0133], ["C", 0.6654, 0.6711, 0.0123], ["C", 0.8362, 0.0039, 0.0139], ["C", 0.6705, 0.1736, 0.0149], ["C", 0.8355, 0.5049, 0.0148], ["C", 0.0017, 0.8362, 0.0145], ["C", 0.004, 0.3387, 0.0128], ["Si", 0.167, 0.6672, 0.0568], ["Si", 0.3335, 0.0006, 0.0572], ["Si", 0.1669, 0.1682, 0.0574], ["Si", 0.3335, 0.5006, 0.0568], ["Si", 0.5008, 0.8346, 0.0574], ["Si", 0.5001, 0.3351, 0.057], ["Si", 0.6658, 0.6672, 0.0566], ["Si", 0.8335, 0.0003, 0.0572], ["Si", 0.6674, 0.1678, 0.0576], ["Si", 0.8339, 0.5007, 0.0576], ["Si", 0.0003, 0.8336, 0.0574], ["Si", 0.0011, 0.3345, 0.0568], ["C", 0.1667, 0.5, 0.0716], ["C", 0.3333, 0.8333, 0.0716], ["C", 0.1667, 1.0, 0.0716], ["C", 0.3333, 0.3333, 0.0716], ["C", 0.5, 0.6667, 0.0716], ["C", 0.5, 0.1667, 0.0716], ["C", 0.6667, 0.5, 0.0716], ["C", 0.8333, 0.8333, 0.0716], ["C", 0.6667, 1.0, 0.0716], ["C", 0.8333, 0.3333, 0.0716], ["C", 0.0, 0.6667, 0.0716], ["C", 0.0, 0.1667, 0.0716], ["Si", 0.1667, 0.5, 0.1148], ["Si", 0.3333, 0.8333, 0.1148], ["Si", 0.1667, 1.0, 0.1148], ["Si", 0.3333, 0.3333, 0.1148], ["Si", 0.5, 0.6667, 0.1148], ["Si", 0.5, 0.1667, 0.1148], ["Si", 0.6667, 0.5, 0.1148], ["Si", 0.8333, 0.8333, 0.1148], ["Si", 0.6667, 1.0, 0.1148], ["Si", 0.8333, 0.3333, 0.1148], ["Si", 0.0, 0.6667, 0.1148], ["Si", 0.0, 0.1667, 0.1148], ["C", 0.1667, 0.6667, 0.1292], ["C", 0.3333, 0.0, 0.1292], ["C", 0.1667, 0.1667, 0.1292], ["C", 0.3333, 0.5, 0.1292], ["C", 0.5, 0.8333, 0.1292], ["C", 0.5, 0.3333, 0.1292], ["C", 0.6667, 0.6667, 0.1292], ["C", 0.8333, 0.0, 0.1292], ["C", 0.6667, 0.1667, 0.1292], ["C", 0.8333, 0.5, 0.1292], ["C", 0.0, 0.8333, 0.1292], ["C", 0.0, 0.3333, 0.1292], ["Si", 0.1667, 0.6667, 0.1722], ["Si", 0.3333, 0.0, 0.1722], ["Si", 0.1667, 0.1667, 0.1722], ["Si", 0.3333, 0.5, 0.1722], ["Si", 0.5, 0.8333, 0.1722], ["Si", 0.5, 0.3333, 0.1722], ["Si", 0.6667, 0.6667, 0.1722], ["Si", 0.8333, 0.0, 0.1722], ["Si", 0.6667, 0.1667, 0.1722], ["Si", 0.8333, 0.5, 0.1722], ["Si", 0.0, 0.8333, 0.1722], ["Si", 0.0, 0.3333, 0.1722], ["C", 1.0, 0.5, 0.1865], ["C", 0.1667, 0.8333, 0.1865], ["C", 0.0, 0.0, 0.1865], ["C", 0.1667, 0.3333, 0.1865], ["C", 0.3333, 0.6667, 0.1865], ["C", 0.3333, 0.1667, 0.1865], ["C", 0.5, 0.5, 0.1865], ["C", 0.6667, 0.8333, 0.1865], ["C", 0.5, 1.0, 0.1865], ["C", 0.6667, 0.3333, 0.1865], ["C", 0.8333, 0.6667, 0.1865], ["C", 0.8333, 0.1667, 0.1865], ["Si", 1.0, 0.5, 0.2296], ["Si", 0.1667, 0.8333, 0.2296], ["Si", 0.0, 0.0, 0.2296], ["Si", 0.1667, 0.3333, 0.2296], ["Si", 0.3333, 0.6667, 0.2296], ["Si", 0.3333, 0.1667, 0.2296], ["Si", 0.5, 0.5, 0.2296], ["Si", 0.6667, 0.8333, 0.2296], ["Si", 0.5, 1.0, 0.2296], ["Si", 0.6667, 0.3333, 0.2296], ["Si", 0.8333, 0.6667, 0.2296], ["Si", 0.8333, 0.1667, 0.2296], ["C", 0.1667, 0.6667, 0.244], ["C", 0.3333, 0.0, 0.244], ["C", 0.1667, 0.1667, 0.244], ["C", 0.3333, 0.5, 0.244], ["C", 0.5, 0.8333, 0.244], ["C", 0.5, 0.3333, 0.244], ["C", 0.6667, 0.6667, 0.244], ["C", 0.8333, 0.0, 0.244], ["C", 0.6667, 0.1667, 0.244], ["C", 0.8333, 0.5, 0.244], ["C", 0.0, 0.8333, 0.244], ["C", 0.0, 0.3333, 0.244], ["H", 0.1667, 0.6667, 0.2684], ["H", 0.3333, 0.0, 0.2684], ["H", 0.1667, 0.1667, 0.2684], ["H", 0.3333, 0.5, 0.2684], ["H", 0.5, 0.8333, 0.2684], ["H", 0.5, 0.3333, 0.2684], ["H", 0.6667, 0.6667, 0.2684], ["H", 0.8333, 0.0, 0.2684], ["H", 0.6667, 0.1667, 0.2684], ["H", 0.8333, 0.5, 0.2684], ["H", 0.0, 0.8333, 0.2684], ["H", 0.0, 0.3333, 0.2684], ["O", 0.8639, 0.5347, 0.8371], ["O", 0.4792, 0.0348, 0.8643], ["O", 0.9069, 0.8087, 0.866], ["Ta", 0.0622, 0.8305, 0.7569], ["Ti", 0.4585, 0.1494, 0.6853], ["Ti", 0.9901, 0.8356, 0.6864], ["O", 0.2953, 0.9487, 0.8194], ["O", 0.4628, 0.2451, 0.773], ["Ti", 0.8013, 0.9347, 0.7435], ["Ti", 0.2087, 0.4812, 0.7279], ["Ti", 0.9528, 0.513, 0.7032], ["O", 0.9434, 0.3345, 0.8086], ["O", 0.6614, 0.8551, 0.9612], ["O", 0.4505, 0.3678, 0.9027], ["O", 0.4984, 0.4981, 0.6614], ["O", 0.6167, 0.3391, 0.8633], ["O", 0.462, 0.5655, 0.7937], ["O", 0.3355, 0.6983, 0.6613], ["O", 0.1903, 0.3344, 0.8916], ["Ti", 0.1063, 0.1836, 0.7664], ["Ti", 0.9198, 0.163, 0.8151], ["O", 0.1236, 0.2279, 0.8084], ["N", 0.8273, 0.6934, 0.6656], ["Ti", 0.4308, 0.1909, 0.8782], ["Ti", 0.924, 0.4973, 0.8014], ["Ti", 0.9822, 0.2023, 0.6936], ["O", 0.1795, 0.6276, 0.7106], ["O", 0.4747, 0.506, 0.9594], ["O", 0.7713, 0.4209, 0.7155], ["O", 0.8295, 0.1637, 0.9631], ["N", 0.9088, 0.0867, 0.7737], ["O", 0.3337, 0.5746, 0.9123], ["Ti", 0.5224, 0.6297, 0.7525], ["Ti", 0.3194, 0.4073, 0.9285], ["Ti", 0.6765, 0.0586, 0.9379], ["O", 0.1704, 0.3272, 0.6633], ["O", 0.1216, 0.5963, 0.793], ["N", 0.6158, 0.8259, 0.7664], ["Ti", 0.3275, 0.8178, 0.6927], ["Ta", 0.7908, 0.3405, 0.8762], ["O", 0.5275, 0.0291, 0.9634], ["O", 0.0265, 0.0054, 0.9639], ["O", 0.1716, 0.8506, 0.9616], ["O", 0.1355, 0.8249, 0.6626], ["N", 0.1617, 0.2464, 0.7192], ["O", 0.1693, 0.3929, 0.7664], ["O", 0.9853, 0.1091, 0.8528], ["O", 0.5783, 0.8689, 0.8472], ["O", 0.33, 0.0593, 0.9097], ["Ti", 0.3565, 0.0559, 0.784], ["O", 0.0017, 0.4435, 0.8813], ["O", 0.5149, 0.0336, 0.7762], ["O", 0.3185, 0.9871, 0.7041], ["O", 0.2556, 0.7105, 0.865], ["O", 0.0008, 0.3654, 0.7133], ["O", 0.074, 0.0254, 0.9079], ["Ti", 0.8244, 0.697, 0.8332], ["O", 0.251, 0.8605, 0.7603], ["O", 0.9838, 0.505, 0.9613], ["N", 0.3103, 0.194, 0.8502], ["O", 0.3247, 0.1756, 0.9631], ["Ti", 0.2577, 0.5468, 0.7977], ["O", 0.6151, 0.6653, 0.9084], ["O", 0.3658, 0.6967, 0.9628], ["Ti", 0.8266, 0.5058, 0.9446], ["O", 0.6515, 0.8215, 0.6603], ["O", 0.6292, 0.5362, 0.7538], ["O", 0.4647, 0.8576, 0.7194], ["Ti", 0.1916, 0.2631, 0.8515], ["Ti", 0.5087, 0.7339, 0.9331], ["O", 0.965, 0.9121, 0.7296], ["O", 0.7745, 0.1786, 0.8496], ["O", 0.621, 0.2869, 0.6611], ["O", 0.9466, 0.713, 0.7879], ["Ti", 0.4515, 0.8522, 0.7627], ["O", 0.7781, 0.8184, 0.8105], ["O", 0.8249, 0.0559, 0.7134], ["O", 0.0021, 0.7111, 0.7192], ["O", 0.2425, 0.4718, 0.8398], ["O", 0.7882, 0.5095, 0.9031], ["O", 0.6788, 0.7418, 0.7186], ["O", 0.3939, 0.512, 0.7139], ["Ti", 0.5856, 0.7303, 0.8189], ["O", 0.4781, 0.9934, 0.6621], ["O", 0.3287, 0.1818, 0.6615], ["O", 0.185, 0.3418, 0.9601], ["O", 0.4665, 0.2898, 0.712], ["Ti", 0.3225, 0.3268, 0.6946], ["O", 0.0019, 0.9984, 0.664], ["Ti", 0.6275, 0.3738, 0.7499], ["Ti", 0.6436, 0.6727, 0.6811], ["Ti", 0.6443, 0.0206, 0.8751], ["O", 0.3956, 0.7562, 0.8068], ["O", 0.1633, 0.036, 0.7708], ["Ti", 0.6216, 0.5287, 0.8866], ["O", 0.8354, 0.6616, 0.9627], ["O", 0.7857, 0.0007, 0.9002], ["O", 0.7778, 0.4077, 0.7751], ["O", 0.9752, 0.5036, 0.6622], ["O", 0.3382, 0.6369, 0.7553], ["O", 0.5287, 0.8882, 0.9122], ["O", 0.677, 0.3534, 0.9632], ["Ta", 0.1897, 0.0131, 0.9399], ["Ti", 0.1963, 0.5227, 0.8784], ["N", 0.6312, 0.6104, 0.8462], ["Ti", 0.3743, 0.8609, 0.8411], ["Ti", 0.9257, 0.9727, 0.8837], ["N", 0.7042, 0.1973, 0.9064], ["O", 0.8653, 0.1826, 0.6608]]}, "structure_after_r2scan": {"lattice_angstrom": [[9.228, 5.328, 0.0], [-9.228, 5.328, 0.0], [0.0, 0.0, 43.856]], "sites_fractional": [["Si", 0.995, 0.4968, 0.6252], ["Si", 0.1608, 0.8289, 0.6249], ["Si", 0.9976, 0.9968, 0.6262], ["Si", 0.1664, 0.331, 0.626], ["Si", 0.3314, 0.6675, 0.6249], ["Si", 0.3296, 0.164, 0.6235], ["Si", 0.4962, 0.4944, 0.6236], ["Si", 0.6625, 0.8312, 0.6235], ["Si", 0.4977, 0.9946, 0.6247], ["Si", 0.6585, 0.3222, 0.6256], ["Si", 0.8304, 0.6651, 0.6252], ["Si", 0.836, 0.1659, 0.6247], ["C", 0.1625, 0.6639, 0.6109], ["C", 0.33, 0.9966, 0.611], ["C", 0.1629, 0.1635, 0.611], ["C", 0.3309, 0.4985, 0.6113], ["C", 0.4976, 0.8311, 0.6096], ["C", 0.4965, 0.3291, 0.6099], ["C", 0.6636, 0.6633, 0.6103], ["C", 0.8324, 0.9972, 0.611], ["C", 0.6665, 0.1615, 0.6107], ["C", 0.8268, 0.4952, 0.6119], ["C", 0.9969, 0.8314, 0.6106], ["C", 0.0014, 0.3338, 0.6109], ["Si", 0.1658, 0.6661, 0.5677], ["Si", 0.3325, 0.9991, 0.5676], ["Si", 0.1656, 0.1659, 0.5677], ["Si", 0.3324, 0.4996, 0.5678], ["Si", 0.4997, 0.8332, 0.5671], ["Si", 0.4996, 0.3326, 0.5672], ["Si", 0.6663, 0.6658, 0.5673], ["Si", 0.8334, 0.9995, 0.5677], ["Si", 0.6668, 0.1655, 0.5677], ["Si", 0.8317, 0.499, 0.5681], ["Si", 0.9994, 0.8332, 0.5676], ["Si", 0.0008, 0.3338, 0.5678], ["C", 0.1667, 0.5, 0.5532], ["C", 0.3333, 0.8333, 0.5532], ["C", 0.1667, 1.0, 0.5532], ["C", 0.3333, 0.3333, 0.5532], ["C", 0.5, 0.6667, 0.5532], ["C", 0.5, 0.1667, 0.5532], ["C", 0.6667, 0.5, 0.5532], ["C", 0.8333, 0.8333, 0.5532], ["C", 0.6667, 1.0, 0.5532], ["C", 0.8333, 0.3333, 0.5532], ["C", 0.0, 0.6667, 0.5532], ["C", 0.0, 0.1667, 0.5532], ["Si", 0.1667, 0.5, 0.51], ["Si", 0.3333, 0.8333, 0.51], ["Si", 0.1667, 1.0, 0.51], ["Si", 0.3333, 0.3333, 0.51], ["Si", 0.5, 0.6667, 0.51], ["Si", 0.5, 0.1667, 0.51], ["Si", 0.6667, 0.5, 0.51], ["Si", 0.8333, 0.8333, 0.51], ["Si", 0.6667, 1.0, 0.51], ["Si", 0.8333, 0.3333, 0.51], ["Si", 0.0, 0.6667, 0.51], ["Si", 0.0, 0.1667, 0.51], ["C", 0.1667, 0.6667, 0.4957], ["C", 0.3333, 0.0, 0.4957], ["C", 0.1667, 0.1667, 0.4957], ["C", 0.3333, 0.5, 0.4957], ["C", 0.5, 0.8333, 0.4957], ["C", 0.5, 0.3333, 0.4957], ["C", 0.6667, 0.6667, 0.4957], ["C", 0.8333, 0.0, 0.4957], ["C", 0.6667, 0.1667, 0.4957], ["C", 0.8333, 0.5, 0.4957], ["C", 0.0, 0.8333, 0.4957], ["C", 0.0, 0.3333, 0.4957], ["Si", 0.1667, 0.6667, 0.4526], ["Si", 0.3333, 0.0, 0.4526], ["Si", 0.1667, 0.1667, 0.4526], ["Si", 0.3333, 0.5, 0.4526], ["Si", 0.5, 0.8333, 0.4526], ["Si", 0.5, 0.3333, 0.4526], ["Si", 0.6667, 0.6667, 0.4526], ["Si", 0.8333, 0.0, 0.4526], ["Si", 0.6667, 0.1667, 0.4526], ["Si", 0.8333, 0.5, 0.4526], ["Si", 0.0, 0.8333, 0.4526], ["Si", 0.0, 0.3333, 0.4526], ["C", 1.0, 0.5, 0.4384], ["C", 0.1667, 0.8333, 0.4384], ["C", 0.0, 0.0, 0.4384], ["C", 0.1667, 0.3333, 0.4384], ["C", 0.3333, 0.6667, 0.4384], ["C", 0.3333, 0.1667, 0.4384], ["C", 0.5, 0.5, 0.4384], ["C", 0.6667, 0.8333, 0.4384], ["C", 0.5, 1.0, 0.4384], ["C", 0.6667, 0.3333, 0.4384], ["C", 0.8333, 0.6667, 0.4384], ["C", 0.8333, 0.1667, 0.4384], ["Si", 1.0, 0.5, 0.3952], ["Si", 0.1667, 0.8333, 0.3952], ["Si", 0.0, 0.0, 0.3952], ["Si", 0.1667, 0.3333, 0.3952], ["Si", 0.3333, 0.6667, 0.3952], ["Si", 0.3333, 0.1667, 0.3952], ["Si", 0.5, 0.5, 0.3952], ["Si", 0.6667, 0.8333, 0.3952], ["Si", 0.5, 1.0, 0.3952], ["Si", 0.6667, 0.3333, 0.3952], ["Si", 0.8333, 0.6667, 0.3952], ["Si", 0.8333, 0.1667, 0.3952], ["C", 0.1667, 0.6667, 0.3808], ["C", 0.3333, 0.0, 0.3808], ["C", 0.1667, 0.1667, 0.3808], ["C", 0.3333, 0.5, 0.3808], ["C", 0.5, 0.8333, 0.3808], ["C", 0.5, 0.3333, 0.3808], ["C", 0.6667, 0.6667, 0.3808], ["C", 0.8333, 0.0, 0.3808], ["C", 0.6667, 0.1667, 0.3808], ["C", 0.8333, 0.5, 0.3808], ["C", 0.0, 0.8333, 0.3808], ["C", 0.0, 0.3333, 0.3808], ["H", 0.1667, 0.6667, 0.3564], ["H", 0.3333, 0.0, 0.3564], ["H", 0.1667, 0.1667, 0.3564], ["H", 0.3333, 0.5, 0.3564], ["H", 0.5, 0.8333, 0.3564], ["H", 0.5, 0.3333, 0.3564], ["H", 0.6667, 0.6667, 0.3564], ["H", 0.8333, 0.0, 0.3564], ["H", 0.6667, 0.1667, 0.3564], ["H", 0.8333, 0.5, 0.3564], ["H", 0.0, 0.8333, 0.3564], ["H", 0.0, 0.3333, 0.3564], ["Si", 0.0016, 0.5011, 0.9996], ["Si", 0.168, 0.8331, 0.0007], ["Si", 0.0059, 0.0022, 0.0004], ["Si", 0.1714, 0.3355, 0.9984], ["Si", 0.3407, 0.672, 0.9995], ["Si", 0.334, 0.1709, 0.0009], ["Si", 0.4972, 0.5027, 0.9977], ["Si", 0.6692, 0.8385, 0.0], ["Si", 0.5042, 0.0049, 0.0013], ["Si", 0.669, 0.3359, 0.0009], ["Si", 0.8352, 0.6685, 0.0005], ["Si", 0.8356, 0.1674, 0.0006], ["C", 0.17, 0.6675, 0.0132], ["C", 0.3348, 0.0026, 0.0141], ["C", 0.1688, 0.1705, 0.0149], ["C", 0.3343, 0.5023, 0.0139], ["C", 0.5036, 0.838, 0.0151], ["C", 0.5015, 0.3375, 0.0133], ["C", 0.6663, 0.6683, 0.0127], ["C", 0.8374, 0.0012, 0.0142], ["C", 0.6702, 0.1707, 0.0151], ["C", 0.8358, 0.5022, 0.0151], ["C", 0.0016, 0.8334, 0.0148], ["C", 0.0037, 0.3351, 0.0129], ["Si", 0.1672, 0.6665, 0.057], ["Si", 0.3334, 0.0004, 0.0574], ["Si", 0.1669, 0.1677, 0.0575], ["Si", 0.3333, 0.5, 0.0569], ["Si", 0.5006, 0.834, 0.0576], ["Si", 0.5, 0.3344, 0.057], ["Si", 0.6659, 0.6666, 0.0567], ["Si", 0.8339, 0.9999, 0.0573], ["Si", 0.6674, 0.1674, 0.0577], ["Si", 0.8339, 0.5003, 0.0576], ["Si", 0.0, 0.833, 0.0575], ["Si", 0.001, 0.3336, 0.0568], ["C", 0.1667, 0.5, 0.0716], ["C", 0.3333, 0.8333, 0.0716], ["C", 0.1667, 1.0, 0.0716], ["C", 0.3333, 0.3333, 0.0716], ["C", 0.5, 0.6667, 0.0716], ["C", 0.5, 0.1667, 0.0716], ["C", 0.6667, 0.5, 0.0716], ["C", 0.8333, 0.8333, 0.0716], ["C", 0.6667, 1.0, 0.0716], ["C", 0.8333, 0.3333, 0.0716], ["C", 0.0, 0.6667, 0.0716], ["C", 0.0, 0.1667, 0.0716], ["Si", 0.1667, 0.5, 0.1148], ["Si", 0.3333, 0.8333, 0.1148], ["Si", 0.1667, 1.0, 0.1148], ["Si", 0.3333, 0.3333, 0.1148], ["Si", 0.5, 0.6667, 0.1148], ["Si", 0.5, 0.1667, 0.1148], ["Si", 0.6667, 0.5, 0.1148], ["Si", 0.8333, 0.8333, 0.1148], ["Si", 0.6667, 1.0, 0.1148], ["Si", 0.8333, 0.3333, 0.1148], ["Si", 0.0, 0.6667, 0.1148], ["Si", 0.0, 0.1667, 0.1148], ["C", 0.1667, 0.6667, 0.1292], ["C", 0.3333, 0.0, 0.1292], ["C", 0.1667, 0.1667, 0.1292], ["C", 0.3333, 0.5, 0.1292], ["C", 0.5, 0.8333, 0.1292], ["C", 0.5, 0.3333, 0.1292], ["C", 0.6667, 0.6667, 0.1292], ["C", 0.8333, 0.0, 0.1292], ["C", 0.6667, 0.1667, 0.1292], ["C", 0.8333, 0.5, 0.1292], ["C", 0.0, 0.8333, 0.1292], ["C", 0.0, 0.3333, 0.1292], ["Si", 0.1667, 0.6667, 0.1722], ["Si", 0.3333, 0.0, 0.1722], ["Si", 0.1667, 0.1667, 0.1722], ["Si", 0.3333, 0.5, 0.1722], ["Si", 0.5, 0.8333, 0.1722], ["Si", 0.5, 0.3333, 0.1722], ["Si", 0.6667, 0.6667, 0.1722], ["Si", 0.8333, 0.0, 0.1722], ["Si", 0.6667, 0.1667, 0.1722], ["Si", 0.8333, 0.5, 0.1722], ["Si", 0.0, 0.8333, 0.1722], ["Si", 0.0, 0.3333, 0.1722], ["C", 1.0, 0.5, 0.1865], ["C", 0.1667, 0.8333, 0.1865], ["C", 0.0, 0.0, 0.1865], ["C", 0.1667, 0.3333, 0.1865], ["C", 0.3333, 0.6667, 0.1865], ["C", 0.3333, 0.1667, 0.1865], ["C", 0.5, 0.5, 0.1865], ["C", 0.6667, 0.8333, 0.1865], ["C", 0.5, 1.0, 0.1865], ["C", 0.6667, 0.3333, 0.1865], ["C", 0.8333, 0.6667, 0.1865], ["C", 0.8333, 0.1667, 0.1865], ["Si", 1.0, 0.5, 0.2296], ["Si", 0.1667, 0.8333, 0.2296], ["Si", 0.0, 0.0, 0.2296], ["Si", 0.1667, 0.3333, 0.2296], ["Si", 0.3333, 0.6667, 0.2296], ["Si", 0.3333, 0.1667, 0.2296], ["Si", 0.5, 0.5, 0.2296], ["Si", 0.6667, 0.8333, 0.2296], ["Si", 0.5, 1.0, 0.2296], ["Si", 0.6667, 0.3333, 0.2296], ["Si", 0.8333, 0.6667, 0.2296], ["Si", 0.8333, 0.1667, 0.2296], ["C", 0.1667, 0.6667, 0.244], ["C", 0.3333, 0.0, 0.244], ["C", 0.1667, 0.1667, 0.244], ["C", 0.3333, 0.5, 0.244], ["C", 0.5, 0.8333, 0.244], ["C", 0.5, 0.3333, 0.244], ["C", 0.6667, 0.6667, 0.244], ["C", 0.8333, 0.0, 0.244], ["C", 0.6667, 0.1667, 0.244], ["C", 0.8333, 0.5, 0.244], ["C", 0.0, 0.8333, 0.244], ["C", 0.0, 0.3333, 0.244], ["H", 0.1667, 0.6667, 0.2684], ["H", 0.3333, 0.0, 0.2684], ["H", 0.1667, 0.1667, 0.2684], ["H", 0.3333, 0.5, 0.2684], ["H", 0.5, 0.8333, 0.2684], ["H", 0.5, 0.3333, 0.2684], ["H", 0.6667, 0.6667, 0.2684], ["H", 0.8333, 0.0, 0.2684], ["H", 0.6667, 0.1667, 0.2684], ["H", 0.8333, 0.5, 0.2684], ["H", 0.0, 0.8333, 0.2684], ["H", 0.0, 0.3333, 0.2684], ["O", 0.8659, 0.4994, 0.8366], ["O", 0.4818, 0.0053, 0.8659], ["O", 0.9153, 0.7697, 0.8653], ["Ta", 0.0701, 0.8044, 0.756], ["Ti", 0.4652, 0.1374, 0.6847], ["Ti", 0.9926, 0.8239, 0.6861], ["O", 0.3179, 0.9376, 0.8181], ["O", 0.4697, 0.2231, 0.7726], ["Ti", 0.8061, 0.9119, 0.7422], ["Ti", 0.213, 0.4595, 0.7281], ["Ti", 0.9613, 0.494, 0.7031], ["O", 0.9478, 0.3034, 0.8089], ["O", 0.6628, 0.8482, 0.9622], ["O", 0.4588, 0.3494, 0.9051], ["O", 0.4997, 0.4909, 0.6615], ["O", 0.6223, 0.3139, 0.8653], ["O", 0.4683, 0.5387, 0.7939], ["O", 0.336, 0.6859, 0.6615], ["O", 0.198, 0.3115, 0.8921], ["Ti", 0.1177, 0.1586, 0.7649], ["Ti", 0.9335, 0.1344, 0.8139], ["O", 0.1347, 0.2009, 0.8076], ["N", 0.8296, 0.686, 0.6653], ["Ti", 0.4406, 0.1611, 0.8798], ["Ti", 0.9296, 0.466, 0.801], ["Ti", 0.9849, 0.1817, 0.6923], ["O", 0.1848, 0.6082, 0.712], ["O", 0.4795, 0.5056, 0.96], ["O", 0.7796, 0.401, 0.7161], ["O", 0.8239, 0.1526, 0.9636], ["N", 0.9211, 0.0591, 0.7733], ["O", 0.3378, 0.5551, 0.9123], ["Ti", 0.5294, 0.604, 0.7525], ["Ti", 0.3206, 0.3865, 0.929], ["Ti", 0.6663, 0.0359, 0.9404], ["O", 0.1739, 0.3177, 0.6637], ["O", 0.1278, 0.5683, 0.7943], ["N", 0.6237, 0.8009, 0.7664], ["Ti", 0.3317, 0.8031, 0.6931], ["Ta", 0.7973, 0.3137, 0.8763], ["O", 0.5207, 0.0191, 0.964], ["O", 0.0318, 0.0017, 0.9641], ["O", 0.1715, 0.8397, 0.9627], ["O", 0.1415, 0.8211, 0.6628], ["N", 0.1654, 0.2208, 0.7185], ["O", 0.1762, 0.3675, 0.7663], ["O", 0.9946, 0.0819, 0.852], ["O", 0.5805, 0.843, 0.8471], ["O", 0.3403, 0.0444, 0.9127], ["Ti", 0.3671, 0.0317, 0.7816], ["O", 0.0083, 0.4208, 0.8824], ["O", 0.5257, 0.0106, 0.7733], ["O", 0.3315, 0.9752, 0.7061], ["O", 0.2625, 0.6875, 0.8644], ["O", 0.0069, 0.3448, 0.7136], ["O", 0.0747, 0.9904, 0.9072], ["Ti", 0.825, 0.6627, 0.8327], ["O", 0.2558, 0.8283, 0.7604], ["O", 0.9876, 0.5005, 0.962], ["N", 0.313, 0.165, 0.8537], ["O", 0.3243, 0.1711, 0.963], ["Ti", 0.2663, 0.521, 0.7977], ["O", 0.6227, 0.6429, 0.9103], ["O", 0.3689, 0.688, 0.963], ["Ti", 0.8313, 0.5011, 0.9453], ["O", 0.6542, 0.8189, 0.6609], ["O", 0.6417, 0.5167, 0.7547], ["O", 0.4687, 0.8298, 0.7187], ["Ti", 0.1987, 0.2382, 0.8518], ["Ti", 0.5116, 0.7104, 0.9347], ["O", 0.9698, 0.8906, 0.729], ["O", 0.7795, 0.1546, 0.8506], ["O", 0.6243, 0.2822, 0.6614], ["O", 0.9556, 0.685, 0.7867], ["Ti", 0.4588, 0.8261, 0.762], ["O", 0.7831, 0.7883, 0.8111], ["O", 0.8295, 0.0378, 0.7135], ["O", 0.0081, 0.6926, 0.7176], ["O", 0.2504, 0.4471, 0.8401], ["O", 0.7943, 0.4886, 0.9039], ["O", 0.6824, 0.7193, 0.718], ["O", 0.3969, 0.4897, 0.7149], ["Ti", 0.5906, 0.7023, 0.8198], ["O", 0.4807, 0.9842, 0.662], ["O", 0.3308, 0.1673, 0.6618], ["O", 0.1885, 0.3365, 0.9607], ["O", 0.4696, 0.2748, 0.712], ["Ti", 0.327, 0.3106, 0.6937], ["O", 0.0023, 0.9927, 0.6646], ["Ti", 0.6355, 0.3519, 0.7495], ["Ti", 0.6465, 0.6656, 0.6797], ["Ti", 0.6549, 0.9951, 0.8763], ["O", 0.4036, 0.7304, 0.8066], ["O", 0.1714, 0.0088, 0.7698], ["Ti", 0.6259, 0.5047, 0.8885], ["O", 0.8366, 0.6572, 0.9629], ["O", 0.7916, 0.9607, 0.8964], ["O", 0.7793, 0.3758, 0.7754], ["O", 0.982, 0.4956, 0.6623], ["O", 0.3453, 0.6124, 0.7559], ["O", 0.5392, 0.8691, 0.9133], ["O", 0.6796, 0.3483, 0.9634], ["Ta", 0.1916, 0.0004, 0.9408], ["Ti", 0.2022, 0.501, 0.8782], ["N", 0.634, 0.5834, 0.8469], ["Ti", 0.3851, 0.8385, 0.8407], ["Ti", 0.9331, 0.9374, 0.8811], ["N", 0.7078, 0.1684, 0.9065], ["O", 0.8648, 0.1735, 0.6614]]}, "definitions": "The barrier for holes is the channel's valence edge less the insulator's, and that for electrons is the insulator's conduction edge less the channel's. By our own rule, the glass's valence edge passes over one filled level for every 20 anions, which in oxides usually puts it 0.2 to 0.7 eV under the highest, and with nitrogen can put it further. Its conduction edge passes over up to as many empty levels that are spread over fewer than ten atoms.", "run_times": ["r²SCAN and HSE06 on the channel's crystal (8 atoms): 8 s on 16 vCPUs (Intel Xeon).", "melt, quench and vibrations of the glass with PET-MAD, 6 runs (106 atoms): 1,967 to 2,781 s each on 4 vCPUs (AMD EPYC).", "r²SCAN relaxation of the glass in the DFT code, 6 runs (106 atoms): 292 to 1,946 s each on 16 vCPUs (AMD EPYC, Intel Xeon).", "levels of the glass in the DFT code, once with HSE06 and twice with dielectric-dependent PBE0, 6 runs (106 atoms): 282 to 633 s each on 16 vCPUs (AMD EPYC, Intel Xeon).", "melt and quench of the insulator on the channel with PET-MAD, 10 runs (277 atoms): 1,419 to 4,903 s each on 16 vCPUs (AMD EPYC).", "r²SCAN relaxation of the stack in the DFT code, 10 runs (373 atoms): 224 to 1,053 s each on 16 vCPUs (AMD EPYC, Intel Xeon)."]}